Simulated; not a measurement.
{"formula": "HfMnCo2Ir2Ga2", "space_group": "P-4m2", "property": "magnetic moments under pressure", "method": {"name": "r²SCAN, from cells of slightly less and more volume with the shape and atoms relaxed, at 0 K", "program": "dft", "known_error": "In our tests of r²SCAN on three strongly magnetic metals, the net moment's fall with pressure was within 12% of the measured one in two of them, but three times too small in YFe₂, and in 29 crystals whose d ln m/d ln V was 1 or more, another meta-GGA found no magnetic order in half, and typically differed by a factor of two in the rest."}, "notes": ["The values leave out spin–orbit coupling.", "The remaining notes are on the crystal's structure and ground state.", "r²SCAN can give a metal moments that are too large, or that the real one lacks, and can choose the wrong order."], "structure": {"cell": {"a": 4.231, "c": 6.177}, "sites": [["Hf", "1a", 0, 0, 0], ["Mn", "1c", 0.5, 0.5, 0.5], ["Co", "2g", 0, 0.5, 0.266], ["Ir", "2g", 0, 0.5, 0.7393], ["Ga", "1b", 0.5, 0.5, 0], ["Ga", "1d", 0, 0, 0.5]], "relaxed_in": "r²SCAN", "starting_structure": "a calculated one from the Open Quantum Materials Database"}, "values": {"log_moment_slope_with_log_volume": 0.93, "hydrostatic_bulk_modulus_GPa": 198}, "ground_state": {"method": "r²SCAN", "program": "dft", "energy_above_hull_meV_per_atom": 0, "magnetic_order": "ferromagnetic"}, "notes_on_the_results": {"notes": ["With 2% less and more volume (steps of 0.02 in ln V), and the shape and atoms relaxed, in the same magnetic order, the pressure changes by +4.16 and −3.77 GPa, which is a bulk modulus of 198 GPa. Each 1% of volume changes a by 0.35% and c by 0.30%.", "The integral of the spin density's size, which is 0.90 μB per atom, changes by −1.83% when squeezed and by +1.87% when stretched, so d ln m/d ln V is 0.93. The net moment changes by −0.048 and +0.052 μB per formula unit."]}, "run_times": {"this_property": ["r²SCAN relaxation in a fixed cell, 5 runs (8 atoms, 810 k-points, spin-polarised): from 18 s (2 steps) to 30 s (3 steps) on 16 vCPUs (AMD EPYC), summing to 1.9 min."]}}